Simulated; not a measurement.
{"series": "Wet etching by H₃PO₄, with 3 further water molecules: Si–SiH₃, with OH or SiH₃ on the centre", "what_changes": "the number of SiH₃ groups on the centre", "about": "These values are gathered from the members' own records, and the series may have further members that aren't given here. A pair of members is compared in the methods that have both. The methods disagree on it if two put it in opposite orders, each by more than any stated margin, and it's otherwise too close to tell if one is within that margin. Signs are counted likewise. A percentage is null where the mean size is within the margin. Agreement between methods doesn't show that they're right.", "quantities": [{"quantity": "the free-energy barrier at 25 °C, in kJ/mol, as the largest rise from the separate reactants, their complex or an intermediate", "methods_and_checks": ["Each cluster is a free molecule, whose name gives the bond that breaks after a dash, or as atoms 1 and 2 of its SMILES, and one step's rate isn't a film's etch rate. The functionals' values are def2-TZVPD single points by PySCF 2.15.1, in SMD water unless another continuum is named, on B3LYP-D4's structures, which a learned potential proposed, and with B3LYP-D4's vibrations. Any CCSD(T) is Psi4 1.11's DLPNO, with MP2's correction to the basis limit and ωB97M-V's solvation. The separate reactants are the cluster alone, and the etchant with its waters, each at 1 mol/L but for water, which is pure. Every method's barrier is along the path whose top is the lowest found by ωB97M-V, though it may start from a minimum beside that path, and every method's highest free energy is on that same path, which needn't be the lowest by the other methods. These calculations missed their check against measurements. ωB97M-V's barriers are 13 kJ/mol (17%) off on average for molecules in water, and order 49 of 53 clearly different pairs rightly, but its differences are about as far off as the measured ones are large. Against films' etch rates it's 27 kJ/mol (30%) off for Si, Ge and their compounds, and 44 (54%) too low for metals' oxides. It orders only 24 of 35 clear pairs of films rightly, and wrongly makes nitride faster than silica in dilute HF, and Ge slower than Si in H₂O₂."], "members": [{"member": "Si(OH)₃–SiH₃", "note": "Associative. Its record lists a doubt.", "ωB97M-V": 97.9, "PBE0-D3(BJ)": 94.5, "r²SCAN-D4": 91.7, "LC-ωPBE-D3(BJ)": 113.7, "ωB97M-V in C-PCM": 101.4}, {"member": "Si(SiH₃)(OH)₂–SiH₃", "note": "Direct.", "ωB97M-V": 92.1, "PBE0-D3(BJ)": 89.5, "r²SCAN-D4": 86.2, "LC-ωPBE-D3(BJ)": 106.9, "ωB97M-V in C-PCM": 95.9}, {"member": "Si(SiH₃)₂(OH)–SiH₃", "note": "Direct.", "ωB97M-V": 121.2, "PBE0-D3(BJ)": 120.7, "r²SCAN-D4": 118.2, "LC-ωPBE-D3(BJ)": 135.1, "ωB97M-V in C-PCM": 127.6}], "agreement": {"margin": 4.0, "all methods": {"on_each_member's_sign": {"agree": 3, "disagree": 0}, "on_each_pair's_order": {"agree": 3, "disagree": 0}}, "PBE0-D3(BJ) against ωB97M-V": {"on_each_member's_sign": {"agree": 3, "disagree": 0}, "on_each_pair's_order": {"agree": 3, "disagree": 0}, "mean_difference": -2.17, "mean_absolute_difference_as_percent_of_the_mean_size": 2.1, "mean_absolute_difference_in_changes_between_members_as_percent_of_their_mean_size": 10.0}, "r²SCAN-D4 against ωB97M-V": {"on_each_member's_sign": {"agree": 3, "disagree": 0}, "on_each_pair's_order": {"agree": 3, "disagree": 0}, "mean_difference": -5.03, "mean_absolute_difference_as_percent_of_the_mean_size": 4.9, "mean_absolute_difference_in_changes_between_members_as_percent_of_their_mean_size": 11.0}, "LC-ωPBE-D3(BJ) against ωB97M-V": {"on_each_member's_sign": {"agree": 3, "disagree": 0}, "on_each_pair's_order": {"agree": 3, "disagree": 0}, "mean_difference": 14.8, "mean_absolute_difference_as_percent_of_the_mean_size": 14.3, "mean_absolute_difference_in_changes_between_members_as_percent_of_their_mean_size": 6.5}, "ωB97M-V in C-PCM against ωB97M-V": {"on_each_member's_sign": {"agree": 3, "disagree": 0}, "on_each_pair's_order": {"agree": 3, "disagree": 0}, "mean_difference": 4.57, "mean_absolute_difference_as_percent_of_the_mean_size": 4.4, "mean_absolute_difference_in_changes_between_members_as_percent_of_their_mean_size": 10.0}}}, {"quantity": "the path's highest free energy above the separate reactants at 25 °C, in kJ/mol", "methods_and_checks": ["Each cluster is a free molecule, whose name gives the bond that breaks after a dash, or as atoms 1 and 2 of its SMILES, and one step's rate isn't a film's etch rate. The functionals' values are def2-TZVPD single points by PySCF 2.15.1, in SMD water unless another continuum is named, on B3LYP-D4's structures, which a learned potential proposed, and with B3LYP-D4's vibrations. Any CCSD(T) is Psi4 1.11's DLPNO, with MP2's correction to the basis limit and ωB97M-V's solvation. The separate reactants are the cluster alone, and the etchant with its waters, each at 1 mol/L but for water, which is pure. Every method's barrier is along the path whose top is the lowest found by ωB97M-V, though it may start from a minimum beside that path, and every method's highest free energy is on that same path, which needn't be the lowest by the other methods. These calculations missed their check against measurements. ωB97M-V's barriers are 13 kJ/mol (17%) off on average for molecules in water, and order 49 of 53 clearly different pairs rightly, but its differences are about as far off as the measured ones are large. Against films' etch rates it's 27 kJ/mol (30%) off for Si, Ge and their compounds, and 44 (54%) too low for metals' oxides. It orders only 24 of 35 clear pairs of films rightly, and wrongly makes nitride faster than silica in dilute HF, and Ge slower than Si in H₂O₂."], "members": [{"member": "Si(OH)₃–SiH₃", "ωB97M-V": 97.9, "PBE0-D3(BJ)": 94.5, "r²SCAN-D4": 91.7, "LC-ωPBE-D3(BJ)": 113.7, "ωB97M-V in C-PCM": 101.4}, {"member": "Si(SiH₃)(OH)₂–SiH₃", "ωB97M-V": 92.1, "PBE0-D3(BJ)": 89.5, "r²SCAN-D4": 86.2, "LC-ωPBE-D3(BJ)": 106.9, "ωB97M-V in C-PCM": 95.9}, {"member": "Si(SiH₃)₂(OH)–SiH₃", "ωB97M-V": 121.2, "PBE0-D3(BJ)": 120.7, "r²SCAN-D4": 118.2, "LC-ωPBE-D3(BJ)": 135.1, "ωB97M-V in C-PCM": 127.6}], "agreement": {"margin": 4.0, "all methods": {"on_each_member's_sign": {"agree": 3, "disagree": 0}, "on_each_pair's_order": {"agree": 3, "disagree": 0}}, "PBE0-D3(BJ) against ωB97M-V": {"on_each_member's_sign": {"agree": 3, "disagree": 0}, "on_each_pair's_order": {"agree": 3, "disagree": 0}, "mean_difference": -2.17, "mean_absolute_difference_as_percent_of_the_mean_size": 2.1, "mean_absolute_difference_in_changes_between_members_as_percent_of_their_mean_size": 10.0}, "r²SCAN-D4 against ωB97M-V": {"on_each_member's_sign": {"agree": 3, "disagree": 0}, "on_each_pair's_order": {"agree": 3, "disagree": 0}, "mean_difference": -5.03, "mean_absolute_difference_as_percent_of_the_mean_size": 4.9, "mean_absolute_difference_in_changes_between_members_as_percent_of_their_mean_size": 11.0}, "LC-ωPBE-D3(BJ) against ωB97M-V": {"on_each_member's_sign": {"agree": 3, "disagree": 0}, "on_each_pair's_order": {"agree": 3, "disagree": 0}, "mean_difference": 14.8, "mean_absolute_difference_as_percent_of_the_mean_size": 14.3, "mean_absolute_difference_in_changes_between_members_as_percent_of_their_mean_size": 6.5}, "ωB97M-V in C-PCM against ωB97M-V": {"on_each_member's_sign": {"agree": 3, "disagree": 0}, "on_each_pair's_order": {"agree": 3, "disagree": 0}, "mean_difference": 4.57, "mean_absolute_difference_as_percent_of_the_mean_size": 4.4, "mean_absolute_difference_in_changes_between_members_as_percent_of_their_mean_size": 10.0}}}, {"quantity": "the free energy of the whole reaction with the neutral reagent, between separate molecules with no explicit water at 25 °C, in kJ/mol", "methods_and_checks": ["Each cluster is a free molecule, whose name gives the bond that breaks after a dash, or as atoms 1 and 2 of its SMILES, and one step's rate isn't a film's etch rate. The functionals' values are def2-TZVPD single points by PySCF 2.15.1, in SMD water unless another continuum is named, on B3LYP-D4's structures, which a learned potential proposed, and with B3LYP-D4's vibrations. Any CCSD(T) is Psi4 1.11's DLPNO, with MP2's correction to the basis limit and ωB97M-V's solvation. The separate reactants are the cluster alone, and the etchant with its waters, each at 1 mol/L but for water, which is pure.", "Against eight measured equilibria, ωB97M-V's net reactions are 28 kJ/mol (109%) too favourable for the four in which HF replaces a borate's OH, and 6 (47%) off on average for the rest."], "members": [{"member": "Si(OH)₃–SiH₃", "ωB97M-V": -122.2, "PBE0-D3(BJ)": -102.9, "r²SCAN-D4": -116.1, "LC-ωPBE-D3(BJ)": -110.3, "CCSD(T)": -120.0, "ωB97M-V in C-PCM": -128.1}, {"member": "Si(SiH₃)(OH)₂–SiH₃", "ωB97M-V": -124.8, "PBE0-D3(BJ)": -104.0, "r²SCAN-D4": -116.9, "LC-ωPBE-D3(BJ)": -112.7, "CCSD(T)": -121.8, "ωB97M-V in C-PCM": -130.5}, {"member": "Si(SiH₃)₂(OH)–SiH₃", "ωB97M-V": -96.2, "PBE0-D3(BJ)": -74.3, "r²SCAN-D4": -85.7, "LC-ωPBE-D3(BJ)": -85.4, "CCSD(T)": -91.7, "ωB97M-V in C-PCM": -98.6}], "agreement": {"margin": 4.0, "all methods": {"on_each_member's_sign": {"agree": 3, "disagree": 0}, "on_each_pair's_order": {"agree": 2, "disagree": 0, "too_close_to_tell": 1}}, "PBE0-D3(BJ) against ωB97M-V": {"on_each_member's_sign": {"agree": 3, "disagree": 0}, "on_each_pair's_order": {"agree": 2, "disagree": 0, "too_close_to_tell": 1}, "mean_difference": 20.7, "mean_absolute_difference_as_percent_of_the_mean_size": 18.1, "mean_absolute_difference_in_changes_between_members_as_percent_of_their_mean_size": 9.1}, "r²SCAN-D4 against ωB97M-V": {"on_each_member's_sign": {"agree": 3, "disagree": 0}, "on_each_pair's_order": {"agree": 2, "disagree": 0, "too_close_to_tell": 1}, "mean_difference": 8.17, "mean_absolute_difference_as_percent_of_the_mean_size": 7.1, "mean_absolute_difference_in_changes_between_members_as_percent_of_their_mean_size": 15.4}, "LC-ωPBE-D3(BJ) against ωB97M-V": {"on_each_member's_sign": {"agree": 3, "disagree": 0}, "on_each_pair's_order": {"agree": 2, "disagree": 0, "too_close_to_tell": 1}, "mean_difference": 11.6, "mean_absolute_difference_as_percent_of_the_mean_size": 10.1, "mean_absolute_difference_in_changes_between_members_as_percent_of_their_mean_size": 4.5}, "CCSD(T) against ωB97M-V": {"on_each_member's_sign": {"agree": 3, "disagree": 0}, "on_each_pair's_order": {"agree": 2, "disagree": 0, "too_close_to_tell": 1}, "mean_difference": 3.23, "mean_absolute_difference_as_percent_of_the_mean_size": 2.8, "mean_absolute_difference_in_changes_between_members_as_percent_of_their_mean_size": 8.0}, "ωB97M-V in C-PCM against ωB97M-V": {"on_each_member's_sign": {"agree": 3, "disagree": 0}, "on_each_pair's_order": {"agree": 2, "disagree": 0, "too_close_to_tell": 1}, "mean_difference": -4.67, "mean_absolute_difference_as_percent_of_the_mean_size": 4.1, "mean_absolute_difference_in_changes_between_members_as_percent_of_their_mean_size": 12.2}}}]}